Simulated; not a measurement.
{"formula": "Rb2GdGaSi4O12", "space_group": "C2/c", "property": "magnetic ordering temperature, exchange couplings and magnons", "method": {"name": "r²SCAN fit to collinear orders' energies, with a classical Monte Carlo", "program": "The DFT code and UppASD 6.0.2", "known_error": "Our tests had too few crystals with such spins to give its error."}, "notes": ["These values belong to the calculated collinear order, which may well not be the real one, and another order would have others.", "The couplings are from the energies of collinear orders, with the relaxed crystal held. 10 runs were made, in cells of up to 160 atoms. The k-meshes have 6 to 12 points.", "The Curie–Weiss temperature is much rougher than an ordering temperature, and can have the wrong sign where couplings compete.", "A coupling's neighbours are the number of such pairs that an atom of its first site has, on average.", "With the same couplings, quantum spins S would have mean-field and Curie–Weiss temperatures (S + 1)/S times as large as these classical ones.", "The model leaves out the spins' dipolar energy, which matters where they order at a few kelvin.", "The remaining notes are on the crystal's structure and ground state.", "The gap in r²SCAN is typically 20 to 30% too narrow, by our tests.", "r²SCAN can choose the wrong magnetic order, or give one to a crystal that really has none."], "caution": "Some of these results are doubtful; see the notes after them.", "structure": {"cell": {"a": 26.994, "b": 7.323, "c": 14.933, "beta": 123.27}, "sites": [["Rb", "8f", 0.0353, 0.2355, 0.4545], ["Rb", "8f", 0.1916, 0.0049, 0.9657], ["Gd", "8f", 0.2309, 0.2179, 0.7505], ["Ga", "8f", 0.0697, 0.199, 0.7258], ["Si", "8f", 0.0621, 0.2708, 0.922], ["Si", "8f", 0.1194, 0.1417, 0.1605], ["Si", "8f", 0.1622, 0.4756, 0.2959], ["Si", "8f", 0.1673, 0.4705, 0.508], ["O", "8f", 0.0056, 0.3252, 0.6208], ["O", "8f", 0.0672, 0.1381, 0.8412], ["O", "8f", 0.0729, 0.0105, 0.1652], ["O", "8f", 0.0923, 0.1549, 0.0324], ["O", "8f", 0.0972, 0.4616, 0.9415], ["O", "8f", 0.1126, 0.3442, 0.2005], ["O", "8f", 0.1407, 0.312, 0.772], ["O", "8f", 0.172, 0.2935, 0.5752], ["O", "8f", 0.176, 0.4032, 0.4108], ["O", "8f", 0.1874, 0.0779, 0.2266], ["O", "8f", 0.2119, 0.3651, 0.0736], ["O", "8f", 0.2224, 0.4795, 0.2985]], "relaxed_in": "r²SCAN", "starting_structure": "a measured one from the Crystallography Open Database"}, "values": {"neel_temperature_K": null, "mean_field_temperature_K": 1.2, "curie_weiss_temperature_K": -1.2, "model_keeps_the_order": true, "magnon_bandwidth_meV": 0.089, "fastest_magnon_speed_km_per_s": 0.05, "mean_spins_with_what_they_induce_μB": {"Gd": 7.0}, "chief_couplings": [{"pair": "Gd–Gd", "distance_Å": 3.81, "neighbours": 2, "spins": "opposed", "J_meV": -0.16}, {"pair": "Gd–Gd", "distance_Å": 6.96, "neighbours": 1, "spins": "opposed", "J_meV": 0.0}, {"pair": "Gd–Gd", "distance_Å": 7.32, "neighbours": 2, "spins": "parallel", "J_meV": 0.0}]}, "ground_state": {"method": "r²SCAN", "program": "dft", "energy_above_hull_meV_per_atom": 0, "magnetic_order": "antiferromagnetic", "kind_of_order_is_decided_in_this_method": false}, "notes_on_the_results": {"notes": ["They are fitted to E = −Σ J e·e over pairs of unit vectors, so a positive J favours parallel spins. There are 4 couplings, out to 10.9 Å, which take in those of longer bonds. Of the couplings, 1 is too small to tell from none, and taken as none. The fit misses the energies by 0.00 meV per spin, where those energies span 0.32 meV per spin.", "All of one atom's couplings add up to: Gd +0.32 meV. In such a sum each counts as positive where it favours this order. In the model, parallel spins lie 0.32 meV per spin above this order, with the structure held.", "In the model this order is stable against every small turn, so no spiral, canting or other order lies lower.", "In a classical Monte Carlo (UppASD) it orders at 0.06 K, against 1.2 K in mean field. Its couplings of over a twentieth of the strongest join the spins only into chains. The Monte Carlo's figure then rests on what little holds the order together, and on the shape of the sample that was simulated, so it isn't given as a value. Whether and where the real crystal orders would also depend on quantum fluctuations and on the anisotropy, which is left out.", "The magnons are from linear spin-wave theory without anisotropy. The long waves' speed in the slowest direction couldn't be settled.", "The remaining notes are on the crystal's structure and ground state.", "The magnetic order is undecided, since the lowest states are too close to rank with confidence.", "The gap depends on the order: in r²SCAN and on the same k-points, another state, with a net moment of 3.5 μB per formula unit, has a gap that is 0.06 eV narrower."]}, "run_times": {"this_property": ["r²SCAN single point, 10 runs (spin-polarised): from 50 s (160 atoms, 6 k-points) to 4.8 min (160 atoms, 8 k-points) on 16 vCPUs, summing to 17 min.", "UppASD, classical Heisenberg Monte Carlo temperature scan with the model's ground state and spin waves (4 spins and 10 couplings per cell, supercells of some thousands of spins): 13 s on 16 vCPUs (Intel Xeon).", "Together these used 4.5 vCPU-hours."]}}